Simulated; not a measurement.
{"formula": "Ca4SnTe5", "space_group": "I4/mmm", "property": "band gap under pressure", "method": {"name": "r²SCAN+rVV10, from cells of slightly less and more volume with the shape and atoms relaxed, at 0 K", "program": "dft", "known_error": "In our tests of r²SCAN on nine mostly stiff crystals without moments, the gap's dE/d ln V was on average 1.0 eV from the measured one and its dE/dP 7 meV per GPa, though a soft crystal's error per GPa can be many times that."}, "notes": ["The slopes leave out spin–orbit coupling, which can change them.", "The remaining notes are on the crystal's structure and ground state.", "Without spin–orbit coupling, a narrow gap in r²SCAN+rVV10 of a compound of Sb, Te, Hg or Tl can be too wide as well as too narrow.", "With spin–orbit coupling a gap in r²SCAN+rVV10 is usually too narrow, so it needn't be nearer the real one than the gap without."], "values": {"gap_slope_with_pressure_meV_per_GPa": -40.9, "gap_slope_with_log_volume_eV": 1.74, "least_direct_gap_slope_with_log_volume_eV": 1.74, "hydrostatic_bulk_modulus_GPa": 42.5}, "structure": {"cell": {"a": 4.487, "c": 31.831}, "sites": [["Ca", "4e", 0, 0, 0.2003], ["Ca", "4e", 0, 0, 0.3999], ["Sn", "2a", 0, 0, 0], ["Te", "2b", 0, 0, 0.5], ["Te", "4e", 0, 0, 0.1001], ["Te", "4e", 0, 0, 0.3]], "relaxed_in": "r²SCAN+rVV10", "starting_structure": "a calculated one from the Alexandria database"}, "ground_state": {"method": "r²SCAN+rVV10", "program": "dft", "energy_above_hull_meV_per_atom": 9, "band_gap_eV": 0.84, "band_gap_with_spin_orbit_eV": 0.69, "magnetic_order": "none"}, "notes_on_the_results": {"notes": ["With 2% less and more volume (steps of 0.02 in ln V), and the shape and atoms relaxed, the pressure changes by +0.89 and −0.82 GPa, which is a bulk modulus of 42.5 GPa. Each 1% of volume changes a by 0.33% and c by 0.34%.", "The r²SCAN+rVV10 gap changes by −36 meV when squeezed and by +34 meV when stretched, so dE/d ln V is 1.74 eV and dE/dP is −40.9 meV per GPa.", "The gap stays direct, so the least direct gap has nearly the same slope."]}, "run_times": {"this_property": ["r²SCAN+rVV10 relaxation in a fixed cell, 5 runs (10 atoms, 144 k-points): from 6 s (1 step) to 14 s (2 steps) on 16 vCPUs (AMD EPYC), summing to 53 s.", "r²SCAN+rVV10 single point with band energies, 3 runs (10 atoms, 81 k-points, bands at 35 k-points): 25 s each on 4 vCPUs (AMD EPYC), summing to 75 s.", "Together these used 19 vCPU-minutes."]}}